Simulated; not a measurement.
{"formula": "Sc3NbCo8", "space_group": "R3m", "property": "magnetic moments under pressure", "method": {"name": "r²SCAN, from cells of slightly less and more volume with the shape and atoms relaxed, at 0 K", "program": "dft", "known_error": "In our tests of r²SCAN on three strongly magnetic metals, the net moment's fall with pressure was within 12% of the measured one in two of them, but three times too small in YFe₂, and in 29 crystals whose d ln m/d ln V was 1 or more, another meta-GGA found no magnetic order in half, and typically differed by a factor of two in the rest."}, "notes": ["The remaining notes are on the crystal's structure and ground state.", "r²SCAN puts the magnetic metals Cr, Fe and Co too low in energy beside many of their compounds, so one that has been made can seem unstable, most of all where that element is among its competing phases.", "r²SCAN can give a metal moments that are too large, or that the real one lacks, and can choose the wrong order."], "caution": "Some of these results are doubtful; see the notes after them.", "values": {"log_moment_slope_with_log_volume": 1.71, "hydrostatic_bulk_modulus_GPa": 152}, "structure": {"cell": {"a": 4.844, "c": 23.751}, "sites": [["Sc", "3a", 0, 0, 0], ["Sc", "3a", 0, 0, 0.1253], ["Sc", "3a", 0, 0, 0.4995], ["Nb", "3a", 0, 0, 0.6236], ["Co", "3a", 0, 0, 0.3126], ["Co", "3a", 0, 0, 0.812], ["Co", "9b", 0.1655, 0.8345, 0.8969], ["Co", "9b", 0.1675, 0.8325, 0.3943]], "relaxed_in": "r²SCAN", "starting_structure": "a calculated one from the Alexandria database"}, "ground_state": {"method": "r²SCAN", "program": "dft", "energy_above_hull_meV_per_atom": 30, "magnetic_order": "ferrimagnetic"}, "notes_on_the_results": {"notes": ["With 2% less and more volume (steps of 0.02 in ln V), and the shape and atoms relaxed, in the same magnetic order, the pressure changes by +3.19 and −2.90 GPa, which is a bulk modulus of 152 GPa. Each 1% of volume changes a by 0.33% and c by 0.35%.", "The integral of the spin density's size, which is 1.27 μB per atom, changes by −3.43% when squeezed and by +3.42% when stretched, so d ln m/d ln V is 1.71. The net moment changes by −0.279 and +0.290 μB per formula unit.", "Its elastic constants didn't settle whether the structure is mechanically stable, and these results are for it with its symmetry kept."]}, "run_times": {"this_property": ["r²SCAN relaxation in a fixed cell, 5 runs (12 atoms, 500 k-points, spin-polarised): from 40 s (2 steps) to 1.7 min (3 steps) on 16 vCPUs, summing to 5.4 min."]}}